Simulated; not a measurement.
{"film": "amorphous In–Ga–Zn oxide (In:Ga:Zn = 5:1:6)", "defect": "an added H₂ molecule", "series": "H₂ molecules in amorphous In–Ga–Zn oxide (In:Ga:Zn = 5:1:6), from site to site", "method": "Plane-wave PAW DFT in our DFT code, at the one k-point (¼, ¼, ¼) and at the film's own fixed lattice. r²SCAN found the structures, with the middle of a smooth cutoff at 330 eV in the searches and then at 540 eV. HSE06, DD-PBE0 and HISS are single points at those structures, at 510 eV. DD-PBE0 has 1/ε∞ = 0.256 of exact exchange, by the film's calculated ε∞, and HISS is a double range-separated hybrid. An even number of electrons was relaxed without spin, and then tested for a lower magnetic state in r²SCAN, but in the hybrids only at saddles with a narrow gap. \"HSE06, relaxed\" is no single point, but has each structure converged again in HSE06. At each charge DFT relaxed starting structures about the site, and for a full shell that stayed there a learned potential proposed more. The lowest form at the site was taken, which needn't be the lowest in the cell. Where hops were searched, it then settled, step by step, into any lower minimum that it reaches with its electrons kept, either over less than 0.2 eV or, if that minimum is no hop away, by a way no higher than its lowest hop. Values are for the settled form unless they say otherwise. Only intact H₂ was searched, and a split pair may lie lower. Its turning is treated as a harmonic vibration, which is crude in a wide void. A formation energy has the Fermi level at the conduction edge, counts O from ½O₂ and H from ½H₂ at rest, and has Kumagai and Oba's correction for a charge's images. A level (q/q′) is the Fermi level at which those charges tie. Levels are counted from the same method's conduction edge in the perfect cell, with its atoms at rest, so a negative one is in the gap and a positive one in the band. That edge is at Γ, from a 2×2×2 mesh. Electrons that spread over more than a quarter of the atoms are the band's, and give no value. Atoms' shares and charges, lengths and harmonic wavenumbers are r²SCAN's. A free energy adds the ideal gas and three modes for each atom that comes or goes, and no other change in the film's vibrations or edges. To see whether the glass itself had relaxed, each full shell's form was undone, with any missing O put back in the best of up to 25 holes. A form one hop away wasn't, and may include such a gain. It's the end of one of the lowest few hops, and others may end lower. In, Ga and Zn count as bonded to O within 2.65, 2.35 and 2.5 Å, and to H within 2.45, 2.2 and 2.25. A bond to O is broken or made if it passes that by 0.15 Å on both sides. Coordinates are in Å from the O, the vacant site, the H or the middle of two H.", "film's_making": "The film is modelled by 7 cubic, periodic and stoichiometric cells of 162 atoms, with no surface and no hydrogen of their own. A learned potential cooled each from a melt, at 10 K/ps from 1,900 to 700 K, at no pressure. 1 more of this film's cells was dropped for beginning to crystallise. r²SCAN relaxed the cells to zero pressure, though a cube keeps a shear stress of about 1 GPa, and aged them: it put a vacancy (neutral, and +2) or a proton at each O, or a hydride beside each metal atom, relaxed, undid that and relaxed again, and kept any form that was over 0.04 eV lower with no O–O or metal–metal bond. A wider search can still find lower ones. A sputtered or ALD film isn't made so, and its structure may differ.", "known_errors": "At 34 sites r²SCAN's search was repeated with twice the effort and another seed. Of their 60 forms, 49 kept their energy within 0.05 eV. Seven came out lower, by up to 0.4 eV (about 30% of r²SCAN's gap), and four higher, by up to 0.75. Forms in five compositions were relaxed again in cells eight times as large, in r²SCAN at the lower cutoff and with no new search. Some bare vacancies then gave their electrons to the band, and fell by 0.4 to 1.5 eV (30% of r²SCAN's gap or more), so the small cell can hold forms that a film wouldn't. They were all three neutral ones whose filled level lay within 0.3 eV of the conduction edge, three of 13 from there to 0.7, and seven of nine at +1 within 0.6, but none of 13 deeper forms. With electrons kept at the defect, 39 levels moved by 0.05 eV (root mean square; 4% of that gap), and 81 formation energies by 0.06, but 20 others, in which more than five atoms move over 0.5 Å, by 0.18 (15%). At the same structures, 16 r²SCAN levels differed in VASP by 0.04 eV, and 40 formation energies by 0.07 (root mean squares; 3 and 5% of the gap). From each method's conduction edge, 29 levels lay on average 0.57 eV higher in r²SCAN than in the RPA with G₀W₀'s edge, and 0.40 higher in HSE06 (19 and 14% of G₀W₀'s gap). DD-PBE0's and HISS's differed from the RPA's by 2 and 5% of it (root mean squares), though their gaps are 17% wider.", "lab_check": "We found no measured energy of H₂ in such a film, so that is unchecked. In crystalline ZnO, r²SCAN's harmonic H–H stretch was 1.4% under the one that measured lines imply.", "cell": {"atoms": "In30 Ga6 Zn36 O90", "side_Å": 12.78, "film's_density_g/cm³": 6.14}, "site": "cell 3, site 86, an O that was chosen beside its cell's widest void", "cell's_gap_eV": {"r²SCAN": 0.97, "HSE06": 2.08, "DD-PBE0": 2.82, "HISS": 2.95, "HSE06, relaxed": 2.13}, "charges": [{"charge": "0", "starting_structures": "33, of which 8 went to another place or bonding", "hydrogen_is": "H₂", "hydrogen": [{"nearest_O_Å": 2.275, "other_H_Å": 0.749, "Bader_charge_e": 0.0}, {"nearest_O_Å": 2.174, "other_H_Å": 0.749, "Bader_charge_e": -0.02}], "from_the_chosen_site_Å": 2.59, "film's_change": {"furthest_move": "O by 0.12 Å"}, "atoms_within_3.5_Å_xyz": "H -0.27 0.26 -0.05; H 0.27 -0.26 0.05; Zn 2.17 1.13 -0.04; O 2.38 -0.76 0.08; O -1.57 1.49 1.35; O -1.43 -1.73 1.35; Zn -1.02 -0.15 2.42; Zn -1.78 -1.86 -0.56; O 0.73 2.51 -0.38; Zn 1.49 -1.99 -1.09; Zn -1.00 -0.32 -2.59; O -2.50 -0.14 -1.28; O -0.27 -1.97 -2.01; Zn -0.06 2.70 1.44; Zn -2.73 1.54 -0.34; O -0.09 1.36 -3.03; Ga -0.32 2.81 -1.90; O 0.83 -3.39 0.12", "H's_wavenumbers_cm⁻¹": [4249, 608, 552, 424, 407, 302], "formation_energy_eV": {"r²SCAN": 0.3, "HSE06": 0.41, "DD-PBE0": 0.39, "HISS": 0.33, "HSE06, relaxed": 0.41}, "to_add_for_a_free_energy_eV": {"for its H, against 0.05 bar of H₂": {"100 °C": 0.61, "250 °C": 0.82, "400 °C": 1.03}}}], "note_on_the_runs": "A run of rough relaxations has up to four, with the time of all and the steps of the longest.", "run_times": ["rough r²SCAN relaxations of a search, in our DFT code, 11 runs (162 to 164 atoms): 49 to 428 s each on 8 vCPUs (AMD EPYC).", "relaxations with a learned potential, and not DFT (164 atoms): 6 s on one shared H100.", "r²SCAN relaxation and single point, in our DFT code (164 atoms): 267 s on 8 vCPUs (AMD EPYC).", "single points in HSE06, DD-PBE0, HISS, with the search for lower states, in our DFT code, 2 runs (162 to 164 atoms): 36 to 37 s each on one H200.", "HSE06 relaxation and single point, in our DFT code, 2 runs (162 to 164 atoms): 23 to 24 s each on one H200.", "r²SCAN force constants by finite differences, in our DFT code (164 atoms): 452 s on 8 vCPUs (AMD EPYC).", "the molecule H₂ in each method, in our DFT code (2 atoms): 73 s on one H200.", "r²SCAN relaxation and single point, in our DFT code (162 atoms): 16 s on one H200.", "single points in r²SCAN, HSE06, DD-PBE0, HISS, with the search for lower states, in our DFT code (162 atoms): 139 s on one H200.", "single points in HSE06, with the search for lower states, in our DFT code (162 atoms): 37 s on one H200."]}